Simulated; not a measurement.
{"formula": "Pt6CuGa", "space_group": "Fm-3m", "property": "optical response and colour of a metal", "method": {"name": "r²SCAN", "program": "dft", "known_error": "In our tests on 21 metals, its reflectance near 633 nm missed the measured one by 4 percentage points in the median, but by 19 to 28 in copper, TiN and AuAl₂, and in an earlier test by 38 in VN."}, "notes": ["The spectrum is that of independent particles, without local fields or spin–orbit coupling. The free electrons' damping isn't calculated, but taken as 0.1 eV. The transitions between bands are smeared by 0.1 eV, and their lifetimes, which would smooth peaks and dips, are left out.", "A reflectance is a flat surface's at normal incidence, and the colour is that of its mirror reflection in daylight. They and ε are means over polarisations. The film is free-standing and has that mean ε, and the sunlight is AM1.5G. The sphere is far smaller than the wavelength, and a value for a range is a mean over photon energy. The dip is the lowest clear local minimum from 390 to 750 nm, and its place is only rough.", "The lowest plasmon is taken as the first energy at which ε₁ rises through zero with an ε₂ under 2, or under 5 if that zero is sharp. The strongest peak of energy loss can lie far higher. Over 8 eV ε₁ often grazes zero, so the plasmon can be many eV wide, and another zero could have counted. Its energy hasn't been tested against measurement."], "structure": {"cell": {"a": 7.777}, "sites": [["Pt", "24d", 0, 0.25, 0.25], ["Cu", "4a", 0, 0, 0], ["Ga", "4b", 0.5, 0.5, 0.5]], "relaxed_in": "r²SCAN", "starting_structure": "a calculated one, made by putting other elements into a structure from the Materials Project or the Crystallography Open Database and relaxing it with the learned potential PET-OMat"}, "values": {"unscreened_plasma_energy_of_free_electrons_eV": 4.77, "lowest_plasmon_eV": 22.05, "interband_onset_eV": null, "reflectance_percent": {"450 nm": 62, "550 nm": 66, "633 nm": 60, "650 nm": 60}, "permittivity_at_633_nm": {"ε1": -3.4, "ε2": 26}, "dip_in_reflectance": {"wavelength_nm": 650, "reflectance_percent": 60}, "interband_ε2": {"0.5 eV": 64, "0.75 eV": 98, "1 eV": 78, "1.25 eV": 46, "1.5 eV": 30, "2 eV": 27, "3 eV": 14, "5 eV": 6.0}, "plasmonic_quality_−ε1/ε2_at_633_nm": 0.13, "colour_CIELAB": {"L*": 84, "a*": -4, "b*": 2, "C*": 5}, "sunlight_absorbed_by_an_opaque_piece_percent": 31, "daylight_through_a_10_nm_film_percent": 15, "absorption_of_a_small_sphere_in_water_um2_per_um3": {"400 to 700 nm": 13, "700 to 1350 nm": 3.4}, "mean_interband_ε2_from_800_to_2500_nm": 66}, "ground_state": {"method": "r²SCAN", "program": "dft", "energy_above_hull_meV_per_atom": 35, "magnetic_order": "none"}, "notes_on_the_results": {"notes": ["The mean ε₁ first rises through zero at 0.57 eV, but with an ε₂ of 86 that is too damped to count as a plasmon. The lowest zero that is sharp, or has little loss, is the plasmon at 22.05 eV.", "Up to 8 eV, the mean ε₂ of the transitions between bands has a local peak of 98 at 0.8 eV. It is already over 1 at 0.3 eV, the lowest energy that is looked at, so no onset is given. A clear window, in which it stays under 1 just above the plasmon, is looked for only where the plasmon lies under 5 eV.", "The absorption of a small sphere of it in water has no strong, clear peak between 0.5 and 5 eV, but rises to 85 μm² per μm³ by 5 eV. The sphere's plasmon needs ε₁ near −3.5 and a small ε₂."]}, "run_times": {"this_property": ["r²SCAN single point with independent-particle optics (8 atoms, 8×8×8 k-mesh, 139 bands, k·p interpolation between the k-points): 52 s on 4 vCPUs (AMD EPYC)."]}}